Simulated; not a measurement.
{"formula": "RbAuI3", "space_group": "C2/m", "property": "relaxed structure and formation energy", "method": {"name": "r²SCAN+rVV10", "program": "our DFT code", "known_error": "On compounds with a large volume per atom in our tests, it missed measured formation enthalpies by 0.06 eV per atom and volumes by 1.7% on average. Its competing phases and elements may have used any of our builds. Put on one zero, their energies agreed within 0.13 meV per atom in nine of ten, but about one magnetic run in fifty ended in another state."}, "notes": ["A learned potential took the relaxation's first steps, and DFT finished it. No distortion of lower symmetry was looked for, except any that an order of spins or orbitals brings, so the crystal may be unstable against one.", "The values with spin–orbit coupling rest on a further run, with no atom moved. All the others leave it out. In our tests on six compounds, our DFT code and VASP differed by 0.01 eV per atom on average in the coupling's effect on the formation energy.", "The hull is built from a list of measured and predicted phases of these elements, in the same method. Most of those were relaxed by a learned potential and then loosely by DFT, which in a few left the potential's cell as it was.", "In our tests the cohesive energies of 22 transition metals missed by 0.4 eV per atom on average, and a compound carries its elements' errors in proportion.", "A label such as Au1 counts that element's sites, in the structure's order.", "The formation energy is relative to bcc Rb, fcc Au and solid I₂."], "caution": "Some of these results are doubtful; see the notes after them.", "structure": {"cell": {"a": 13.411, "b": 7.923, "c": 8.559, "beta": 119.11}, "sites": [["Rb", "4i", 0.2265, 0, 0.7223], ["Au", "2a", 0, 0, 0], ["Au", "2d", 0, 0.5, 0.5], ["I", "4i", 0.2221, 0, 0.1485], ["I", "8j", 0.0355, 0.2625, 0.3094]], "relaxed_in": "r²SCAN+rVV10", "before_relaxation": {"source": "a measured one from the Crystallography Open Database", "space_group": "C2/m", "cell": {"a": 13.594, "b": 7.932, "c": 8.725, "beta": 119.74}, "sites": [["Rb", "4i", 0.2328, 0, 0.7357], ["Au", "2a", 0, 0, 0], ["Au", "2d", 0, 0.5, 0.5], ["I", "4i", 0.2172, 0, 0.1493], ["I", "8j", 0.0357, 0.2656, 0.3177]]}}, "values": {"formation_energy_eV_per_atom": -0.753, "energy_above_hull_meV_per_atom": 0, "cohesive_energy_eV_per_atom": 2.55, "band_gap_eV": 0.58, "gap_is_direct": false, "least_direct_gap_eV": 0.65, "density_g_per_cm3": 5.54, "volume_Å3_per_atom": 39.73, "magnetic_order": "none", "formation_energy_with_spin_orbit_eV_per_atom": -0.737, "band_gap_with_spin_orbit_eV": 0.51, "least_direct_gap_with_spin_orbit_eV": 0.61, "dimensions_of_bonding": 3, "is_polar": false, "nearest_neighbours_Å": {"Au–I": 2.61, "Rb–I": 3.68}, "neighbours": {"Rb": "9 I at 3.68 to 4.08 Å [1 more I at 4.88 Å]", "Au1": "6 I (2 at 2.61 and 4 at 3.21 Å, the nearest two 180° apart)", "Au2": "6 I (4 at 2.68 and 2 at 3.47 Å) [AuI₄ square]", "I1": "2 Au at 2.61 and 3.47 Å and 3 Rb (1 at 3.68 and 2 at 4.08 Å)", "I2": "2 Au at 2.68 and 3.21 Å (163° apart) and 3 Rb (1 at 3.82, 1 at 3.83 and 1 at 3.98 Å)"}, "lowest_mixture_of_other_formulas": [{"formula": "Rb3Au3I8", "space_group": "C2/c", "share_of_atoms": 0.7, "formation_energy_eV_per_atom": -0.791, "structure_is_from": "the Materials Project"}, {"formula": "RbAuI4", "space_group": "P2_1/c", "share_of_atoms": 0.3, "formation_energy_eV_per_atom": -0.632, "structure_is_by_analogy": true}], "energy_above_that_mixture_meV_per_atom": -10}, "measured": ["Measured at 295 K: a = 13.594 Å, b = 7.932 Å, c = 8.725 Å and β = 119.74° (Matsushita et al., Acta Crystallographica E, 2005; COD 2206809). The relaxed volume is 2.7% smaller. In the measured cell, the relaxed fractional coordinates put every atom within 0.11 Å of its measured place.", "Measured: band gap 1.11 eV (distorted double perovskite, monoclinic, powder absorption spectroscopy).", "Measured: volume 40.85 Å³/atom (295 K, diffraction)."], "notes_on_the_results": {"notes": ["With a gap as narrow as this crystal's, r²SCAN+rVV10 can put the wrong valley lowest, as it does in Ge.", "Through its 6 I, each Au shares corners with 6 Au (Au–I–Au 156 to 163°). That count leaves out Rb.", "Another structure of this formula, one built by analogy with a form of KAuI₃, in space group P2_1/c, lies 3 meV per atom below the crystal, which counts as a tie, and has nearly the same volume.", "The relaxed crystal is itself among the listed phases, one from the Materials Project, and the Materials Project or the COD lists a sample in its space group.", "No moments survive from a start with parallel spins.", "The band gap is indirect, from a point near k = (0.67, 0, −0.44) to a point near k = (0, 0.5, 0). The least direct gap lies at a point near k = (0.01, 0.48, 0). Here k is in the reciprocal axes of the conventional cell.", "Spin–orbit coupling changes the gap by at most a third, and on average narrows the direct gaps by under a third of the least one, so the bands are taken not to be inverted by it.", "In our tests on compounds of Rh, Ir, Pd, Pt or Au with oxygen or a halogen, so narrow a gap in r²SCAN+rVV10 was typically 45 to 65% narrower than HSE06's, which may itself be too wide."]}, "run_times": {"relaxation_and_ground_state": ["Our DFT code, r²SCAN+rVV10 single point, 2 runs (10 atoms): 10 s (36 k-points) and 21 s (24 k-points, spin-polarised) on 4 vCPUs (AMD EPYC).", "Our DFT code, r²SCAN+rVV10 single point (10 atoms, 128 k-points): 12 s on 16 vCPUs (AMD EPYC).", "Our DFT code, r²SCAN+rVV10 relaxation, 2 runs (10 atoms): 14 s (100 k-points, 5 steps) and 25 s (48 k-points, 9 steps) on 16 vCPUs (AMD EPYC).", "Our DFT code, r²SCAN+rVV10 single point with band energies, 5 runs (10 atoms, 60 k-points): from 8 s (bands at 15 k-points) to 16 s (bands at 118 k-points) on 16 vCPUs (AMD EPYC), summing to 54 s.", "Our DFT code, r²SCAN+rVV10+SOC single point with band energies, 2 runs (10 atoms, 36 k-points): 19 s (bands at 13 k-points) and 20 s (with a search for the band edges over many further k-points) on 16 vCPUs (AMD EPYC).", "Together these used 40 vCPU-minutes."]}}